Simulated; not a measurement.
{"formula": "Cu", "space_group": "Fm-3m", "property": "sound speeds, the Debye temperature, and rough estimates of the thermal conductivity", "method": {"name": "Christoffel's equation for sound, starting from the crystal as relaxed in vdW-DF3-opt2", "program": "VASP 6.6.1", "run_in": "vdW-DF3-opt2", "by_quantity": ["Debye temperature, longitudinal speed of sound, transverse speed of sound: vdW-DF3-opt2, from the elastic constants"], "in_general": "The elastic constants, from strained cells in the ground state's own method, give the speeds and the Debye temperature. Cahill's model gives the conductivity of a glass, and Slack's formula a rough one for the crystal, with no scattering calculated and the anharmonicity guessed from Poisson's ratio. In our test on 51 measured crystals, with r²SCAN's elastic constants, Slack's was typically off by a factor of 2.6, either way. The ground state's own program gives the stresses. Our own scripts fit the elastic constants to them, and apply the published formulas."}, "structure": {"cell": {"a": 3.602}, "sites": [["Cu", "4a", 0, 0, 0]], "relaxed_in": "vdW-DF3-opt2", "starting_structure": "a measured one from the Crystallography Open Database"}, "values": {"longitudinal_sound_speed_of_a_polycrystal_in_km/s": 4.94, "shear_sound_speed_of_a_polycrystal_in_km/s": 2.42, "Debye_mean_of_the_sound_speeds_in_km/s": 2.67, "highest_sound_speed_in_any_direction_in_km/s": 5.35, "lowest_sound_speed_in_any_direction_in_km/s": 1.75, "acoustic_impedance_of_a_polycrystal_in_MRayl": 44.6, "Debye_temperature_from_the_elastic_constants_in_K": 350, "least_lattice_thermal_conductivity_at_300_K_by_Cahill's_model_in_W/(m_K)": 0.94, "lattice_thermal_conductivity_at_300_K_by_Slack's_formula_in_W/(m_K)": null}, "notes_on_the_results": {"notes": ["Sound, from the elastic constants by VASP's vdW-DF3-opt2: in a polycrystal 4.94 km/s lengthwise and 2.42 in shear, from a bulk modulus of 150 GPa, a shear modulus of 52.8 GPa and a density of 9.03 g/cm³. Its acoustic impedance is 44.6 MRayl.", "The three waves' speeds in km/s are 4.55, 3.00 and 3.00 along a. Over all directions they range from 1.75 to 5.35.", "Debye temperature: 350 K, from a mean speed of 2.67 km/s, which is over the single crystal's directions and weights the slowest waves most.", "Cahill's model gives 0.94 W/(m K) at 300 K for the conductivity that its lattice would have as a glass, which is roughly the least that it could have.", "In vdW-DF3-opt2 it is a metal, whose electrons carry and scatter heat, so Slack's estimate is left out."]}, "run_times": {"this_calculation": ["The learned potential PET-OMat, finite-difference Hessian to precondition DFT's relaxation, 2 runs (1 atom): 1 s each on 4 vCPUs (AMD EPYC).", "VASP, vdW-DF3-opt2 relaxation in a fixed cell for the elastic constants, 2 runs (1 atom, 32×32×32 k-mesh, 1 step): 86 to 89 s each on 16 vCPUs.", "Together these used 47 vCPU-minutes."]}}